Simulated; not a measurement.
{"formula": "CdSiP2", "space_group": "I-42d", "property": "core-level shift in X-ray photoemission", "of": {"line": "Cd 3d", "reference": "cadmium, in space group 194"}, "method": {"name": "r²SCAN without spin–orbit coupling, with a core electron taken out of one atom in a supercell of 64 atoms, and the valence electrons relaxed (ΔSCF). Our own script subtracts the reference crystal's result", "program": "VASP 6.6.1, with our DFT code and pydefect 0.10.1 for a charged supercell's images", "known_error": "In our tests on 31 lines of mostly covalent crystals with a gap and no oxygen or halogen, it missed the measured shifts by 0.3 eV on average, usually too high, and by about 0.9 in diamond, AlN and ZnS, while in ionic oxides most shifts were about 1 eV too high."}, "notes": ["The hole leaves the supercell charged. The screening part includes a correction of +0.19 eV for its periodic images, with the electrons' permittivity of 9.4 to 9.7 that our DFT code gives in r²SCAN.", "Counted from the valence band's top, as the known error's measurements of such crystals are too, a shift tells as much of that top as of the atom's charge. Counted from the Fermi level, as most spectra are, the line would lie higher by up to that top's real distance from the conduction band. The top is r²SCAN's, whose error differs between kinds of state, so a small shift between two crystals with unlike tops may be the functional's.", "A positive shift is a higher binding energy than the reference's. The initial-state part is from the level's depth in the ground state, and the screening part is positive where the hole is screened less well than in the reference. Satellites, vibrations and surfaces are left out.", "The level's depth is from the crystal's own cell, and the screening part from two runs of the supercell with the same settings, with the hole and without. There the hole's atom is a species of its own, and the others may have softer PAW files.", "The reference was calculated at its measured structure.", "The remaining notes are on the crystal's structure and ground state.", "The gap in r²SCAN is typically 20 to 30% too narrow, by our tests."], "values": {"binding_energy_from_the_valence_band_top_eV": 404.35, "binding_energy_shift_eV": -0.85, "initial_state_part_eV": -1.44, "screening_part_eV": 0.6, "counted_from": "the valence band's top", "reference_counted_from": "the Fermi level"}, "structure": {"cell": {"a": 5.694, "c": 10.482}, "sites": [["Cd", "4a", 0, 0, 0], ["Si", "4b", 0, 0, 0.5], ["P", "8d", 0.2962, 0.25, 0.125]], "relaxed_in": "r²SCAN", "starting_structure": "a calculated one from the Open Quantum Materials Database"}, "ground_state": {"method": "r²SCAN", "program": "our DFT code", "energy_above_hull_meV_per_atom": 0, "magnetic_order": "none"}, "run_times": {"this_property": ["Our DFT code, r²SCAN DFPT permittivity and Born charges with their ground state (8 atoms, 5×5×5 k-mesh, 5×5×5 k-mesh for the density and further k-points of its own for the field's response): 12 s on 16 vCPUs (AMD EPYC).", "pydefect, image-charge correction: 1 s on 4 vCPUs (AMD EPYC).", "Its runs, timed or not, include those on its reference."]}}